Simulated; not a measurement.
{"series": "Scattering at the faces of Ru (hcp), with one adsorbed Al in the cell", "what_changes": "the face", "about": "These values are gathered from the members' own records, and the series may have further members that aren't given here. A pair of members is compared in the methods that have both. The methods disagree on it if two put it in opposite orders, each by more than any stated margin, and it's otherwise too close to tell if one is within that margin. Signs are counted likewise. A percentage is null where the mean size is within the margin. Agreement between methods doesn't show that they're right.", "quantities": [{"quantity": "the defect's cross-section, in Å²", "methods_and_checks": ["Plane-wave PAW DFT in the DFT code gave the probabilities with which the face reflects each Bloch state at the Fermi level of a half-infinite crystal into each other one. Boltzmann's equation then gave what that costs a current along the face, with the crystal's own band velocities and one mean free path for all states. Nothing is fitted. Structures were relaxed in r²SCAN (with rVV10 under a sheet), in cells about 1 nm wide, but for steps and ordered layers. A learned potential first relaxed any defects and roughness, and annealed or melted any cover that was laid at random, which may have ordered. All methods share those structures. Faces and their endings were chosen by their geometry, and not by their energies. drift_lost is 0 for a face that keeps every electron's velocity along it, and 1 for a diffuse one, and it passes 1 where electrons are turned back. One minus it is the specularity that gives a thick film the same resistivity under Fuchs' boundary condition on this crystal's own Fermi surface. That isn't the one that the free-electron formula would fit, nor the share that keeps its wavevector. The added resistivity times the thickness is for one such face on a film that is much thicker than the mean free path, and doesn't depend on that path. Both are means over the current's directions in the face, unless one is named. A point defect's cross-section is the rise in drift_lost over the flat bare face's, times the area for each defect. The atoms are frozen. Left out are roughness on scales beyond the cell, any conduction by surface states or by a covering layer itself, collisions while an electron lingers at the face, and a thin film's own quantised bands. This method missed its lab check. The main method differed from 14 measured rises in resistivity of thin single-crystal films, of 6 elemental metals, by a factor of 1.8 on average (all too low), with a guessed roughness or cover and the other face diffuse. In the one magnet it was over fourfold too low. It differed from 12 measured effects of covering or roughening a face by a factor of 2.0 on average, and on differences between one metal's covers did hardly better than predicting none. Nearly all of those measurements are from one laboratory. No compound has a firm check. Earlier calculations of scattering at faces missed too. For adsorbates in eight small cells, a cutoff of 570 eV, a thicker slab and a denser self-consistent mesh each moved drift_lost by at most 1.5%, four times the summed k-points by at most 3% (but one bare face's by 7%), and a deeper and finer relaxation by at most 6%. Cells 1.5 times as wide moved it by at most 3% for four rough faces and by +13% for an oxidised one, and raised four lone adsorbates' cross-sections by 0 to 23%. A smearing of 0.2 eV can itself change a face's reflections. Quantum wave packets, in tight-binding models fitted to DFT, were run on wide unrelaxed films 4 to 10 nm thick, with a lifetime of 15 fs. Their rise over the bulk's resistivity was the following multiple of this model's for the same finite film: 1.07 to 1.4 for rough Cu(111) and Cu(100), 1.4 to 1.6 for rough Rh(111), 1.6 to 2.4 for rough Mo(100), 0.8 to 0.9 for flat Cu(111), 1.2 to 1.3 for flat Rh(111), and 1.6 to 1.9 for flat Mo(100). On flat Cu(100) they gave a rise of 2 to 4%, where this model gives under 0.5%."], "members": [{"member": "Ru(0001)", "note": "It has one in each 101 Å².", "r²SCAN": 29.4, "PBEsol": 29.0, "LAK": 29.6}, {"member": "Ru(10-10), ending in Ru that lies 0.78 Å above the next layer", "note": "It has one in each 92 Å².", "r²SCAN": 19.7, "PBEsol": 19.6, "LAK": 19.9}, {"member": "Ru(11-20)", "note": "It has one in each 80 Å².", "r²SCAN": 6.8, "PBEsol": 6.9, "LAK": 6.1}], "agreement": {"margin": 1.5, "all methods": {"on_each_member's_sign": {"agree": 3, "disagree": 0}, "on_each_pair's_order": {"agree": 3, "disagree": 0}}, "PBEsol against r²SCAN": {"on_each_member's_sign": {"agree": 3, "disagree": 0}, "on_each_pair's_order": {"agree": 3, "disagree": 0}, "mean_difference": -0.133, "mean_absolute_difference_as_percent_of_the_mean_size": 1.1, "mean_absolute_difference_in_changes_between_members_as_percent_of_their_mean_size": 2.2}, "LAK against r²SCAN": {"on_each_member's_sign": {"agree": 3, "disagree": 0}, "on_each_pair's_order": {"agree": 3, "disagree": 0}, "mean_difference": -0.1, "mean_absolute_difference_as_percent_of_the_mean_size": 2.0, "mean_absolute_difference_in_changes_between_members_as_percent_of_their_mean_size": 4.0}}}, {"quantity": "the rise in resistivity times thickness for one defect on each nm², in µΩ cm nm", "methods_and_checks": ["Plane-wave PAW DFT in the DFT code gave the probabilities with which the face reflects each Bloch state at the Fermi level of a half-infinite crystal into each other one. Boltzmann's equation then gave what that costs a current along the face, with the crystal's own band velocities and one mean free path for all states. Nothing is fitted. Structures were relaxed in r²SCAN (with rVV10 under a sheet), in cells about 1 nm wide, but for steps and ordered layers. A learned potential first relaxed any defects and roughness, and annealed or melted any cover that was laid at random, which may have ordered. All methods share those structures. Faces and their endings were chosen by their geometry, and not by their energies. drift_lost is 0 for a face that keeps every electron's velocity along it, and 1 for a diffuse one, and it passes 1 where electrons are turned back. One minus it is the specularity that gives a thick film the same resistivity under Fuchs' boundary condition on this crystal's own Fermi surface. That isn't the one that the free-electron formula would fit, nor the share that keeps its wavevector. The added resistivity times the thickness is for one such face on a film that is much thicker than the mean free path, and doesn't depend on that path. Both are means over the current's directions in the face, unless one is named. A point defect's cross-section is the rise in drift_lost over the flat bare face's, times the area for each defect. The atoms are frozen. Left out are roughness on scales beyond the cell, any conduction by surface states or by a covering layer itself, collisions while an electron lingers at the face, and a thin film's own quantised bands. This method missed its lab check. The main method differed from 14 measured rises in resistivity of thin single-crystal films, of 6 elemental metals, by a factor of 1.8 on average (all too low), with a guessed roughness or cover and the other face diffuse. In the one magnet it was over fourfold too low. It differed from 12 measured effects of covering or roughening a face by a factor of 2.0 on average, and on differences between one metal's covers did hardly better than predicting none. Nearly all of those measurements are from one laboratory. No compound has a firm check. Earlier calculations of scattering at faces missed too. For adsorbates in eight small cells, a cutoff of 570 eV, a thicker slab and a denser self-consistent mesh each moved drift_lost by at most 1.5%, four times the summed k-points by at most 3% (but one bare face's by 7%), and a deeper and finer relaxation by at most 6%. Cells 1.5 times as wide moved it by at most 3% for four rough faces and by +13% for an oxidised one, and raised four lone adsorbates' cross-sections by 0 to 23%. A smearing of 0.2 eV can itself change a face's reflections. Quantum wave packets, in tight-binding models fitted to DFT, were run on wide unrelaxed films 4 to 10 nm thick, with a lifetime of 15 fs. Their rise over the bulk's resistivity was the following multiple of this model's for the same finite film: 1.07 to 1.4 for rough Cu(111) and Cu(100), 1.4 to 1.6 for rough Rh(111), 1.6 to 2.4 for rough Mo(100), 0.8 to 0.9 for flat Cu(111), 1.2 to 1.3 for flat Rh(111), and 1.6 to 1.9 for flat Mo(100). On flat Cu(100) they gave a rise of 2 to 4%, where this model gives under 0.5%."], "members": [{"member": "Ru(0001)", "note": "It has one in each 101 Å².", "r²SCAN": 2.1, "PBEsol": 2.09, "LAK": 2.12}, {"member": "Ru(10-10), ending in Ru that lies 0.78 Å above the next layer", "note": "It has one in each 92 Å².", "r²SCAN": 1.33, "PBEsol": 1.33, "LAK": 1.35}, {"member": "Ru(11-20)", "note": "It has one in each 80 Å².", "r²SCAN": 0.52, "PBEsol": 0.54, "LAK": 0.47}], "agreement": {"margin": 0.2, "all methods": {"on_each_member's_sign": {"agree": 3, "disagree": 0}, "on_each_pair's_order": {"agree": 3, "disagree": 0}}, "PBEsol against r²SCAN": {"on_each_member's_sign": {"agree": 3, "disagree": 0}, "on_each_pair's_order": {"agree": 3, "disagree": 0}, "mean_difference": 0.00333, "mean_absolute_difference_as_percent_of_the_mean_size": 0.8, "mean_absolute_difference_in_changes_between_members_as_percent_of_their_mean_size": 1.9}, "LAK against r²SCAN": {"on_each_member's_sign": {"agree": 3, "disagree": 0}, "on_each_pair's_order": {"agree": 3, "disagree": 0}, "mean_difference": -0.00333, "mean_absolute_difference_as_percent_of_the_mean_size": 2.3, "mean_absolute_difference_in_changes_between_members_as_percent_of_their_mean_size": 4.4}}}]}